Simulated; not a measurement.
{"formula": "La5Zn3", "space_group": "I4/mcm", "property": "relaxed structure and formation energy", "method": {"name": "r²SCAN", "program": "dft", "known_error": "On alloys and other crystals with few anions or none in our tests, it missed measured formation enthalpies by 0.05 eV per atom and volumes by 1.5% on average. Its competing phases and elements may have used any of our builds. Put on one zero, their energies agreed within 0.13 meV per atom in nine of ten, but about one magnetic run in fifty ended in another state."}, "notes": ["A learned potential took the relaxation's first steps, and DFT finished it. No distortion of lower symmetry was looked for, except any that an order of spins or orbitals brings, so the crystal may be unstable against one.", "The hull is built from a list of measured and predicted phases of these elements, in the same method. Most of those were relaxed by a learned potential and then loosely by DFT, which in a few left the potential's cell as it was.", "The states at the Fermi level are averaged over about 0.1 eV.", "A label such as La1 counts that element's sites, in the structure's order.", "The formation energy is relative to double hcp La and hcp Zn."], "caution": "Some of these results are doubtful; see the notes after them.", "structure": {"cell": {"a": 12.453, "c": 5.905}, "sites": [["La", "4b", 0, 0.5, 0.25], ["La", "16k", 0.0905, 0.2204, 0], ["Zn", "4a", 0, 0, 0.25], ["Zn", "8h", 0.1604, 0.6604, 0]], "relaxed_in": "r²SCAN", "before_relaxation": {"source": "a calculated one from the Alexandria database", "space_group": "I4/mcm", "cell": {"a": 12.439, "c": 5.935}, "sites": [["La", "4b", 0, 0.5, 0.25], ["La", "16k", 0.0892, 0.2203, 0], ["Zn", "4a", 0, 0, 0.25], ["Zn", "8h", 0.161, 0.661, 0]]}}, "values": {"formation_energy_eV_per_atom": -0.204, "energy_above_hull_meV_per_atom": 60, "cohesive_energy_eV_per_atom": 3.21, "band_gap_eV": 0.0, "states_at_fermi_level_per_eV_per_atom": 0.86, "unenhanced_sommerfeld_coefficient_mJ_per_K2_per_mol_of_atoms": 2.02, "density_g_per_cm3": 6.46, "volume_Å3_per_atom": 28.62, "magnetic_order": "ferromagnetic", "kind_of_order_is_decided_in_this_method": true, "net_moment_μB_per_formula_unit": 0.17, "dimensions_of_bonding": 3, "is_polar": false, "nearest_neighbours_Å": {"La–La": 2.95, "Zn–Zn": 2.95, "La–Zn": 3.19}, "neighbours": {"La1": "10 La (2 at 2.95 and 8 at 3.95 Å) and 4 Zn at 3.19 Å", "La2": "6 Zn at 3.19 to 3.46 Å and 7 La at 3.33 to 3.95 Å", "Zn1": "2 Zn at 2.95 Å (180° apart) and 8 La at 3.31 Å", "Zn2": "10 La (4 at 3.19, 4 at 3.42 and 2 at 3.46 Å)"}, "lowest_mixture_of_other_formulas": [{"formula": "La2Zn", "space_group": "I4/mmm", "share_of_atoms": 0.75, "formation_energy_eV_per_atom": -0.242, "structure_is_by_analogy": true}, {"formula": "LaZn", "space_group": "Pm-3m", "share_of_atoms": 0.25, "formation_energy_eV_per_atom": -0.329, "structure_is_from": "the Materials Project"}], "energy_above_that_mixture_meV_per_atom": 60}, "notes_on_the_results": {"notes": ["Another structure of this formula, one from Alexandria in space group P4/mmm, lies 57 meV per atom below the crystal. That structure has a formation energy of −0.261 eV per atom and 29.3 Å³ per atom, and is listed with 8 atoms in its primitive cell. On its own mesh of k-points, that structure's gap is zero in r²SCAN.", "DFT often gives a metal weak moments that the real one lacks, so this one's may not be real."]}, "run_times": {"relaxation_and_ground_state": ["The learned potential PET-MAD, first guess at the structure, which DFT may not use (16 atoms): 13 s on 4 vCPUs (Intel Xeon).", "r²SCAN single point, 5 runs (16 atoms): from 15 s (81 k-points, light settings) to 65 s (24 k-points, spin-polarised) on 4 vCPUs (Intel Xeon), summing to 4.0 min.", "r²SCAN single point, 7 runs (spin-polarised): from 16 s (16 atoms, 96 k-points, light settings) to 58 s (16 atoms, 81 k-points, light settings) on 16 vCPUs (Intel Xeon), summing to 4.9 min.", "r²SCAN relaxation (16 atoms, 81 k-points, spin-polarised, 5 steps): 49 s on 16 vCPUs (Intel Xeon).", "r²SCAN single point with band energies (16 atoms, 192 k-points, bands at 82 k-points, spin-polarised): 1.9 min on 16 vCPUs (Intel Xeon).", "Together these used 2.3 vCPU-hours."]}}